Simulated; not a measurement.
{"material": "amorphous Be₀.₈Ti₀.₂O₁.₂ on 4H-SiC", "family": "amorphous insulators on GaN and silicon carbide", "design": {"channel": "4H-SiC", "host": "Be", "guest": "Ti", "share": 0.2, "nitrogen": 0}, "what": "one periodic stack of amorphous Be₀.₈Ti₀.₂O₁.₂ and 4H-SiC(0001), with two interfaces", "formula": "Be44Ti11C120H24O78Si120", "method": "Quenched from the melt with the learned potential PET-MAD, and partly relaxed in r²SCAN with the channel's inner planes held. The barriers use this stack's line-up, HSE06 edges for the channel, and dielectric-dependent PBE0 edges for the vibrating glass. The channel is two mirrored halves, whose backs are capped with hydrogen and face each other across a gap.", "check_against_measurements": {"summary": "Barriers for holes were compared with 18 photoemission values from three groups, mostly of simple oxides on GaN. A change of insulator within one group's values was 0.63 eV off, against 1.03 eV for predicting no change, but among the metal oxides alone it was hardly better than predicting no change. Barriers for electrons failed the same check (1.6 eV off, no better than no change), and oxynitrides, the interface's own dipole and the other properties are unchecked.", "properties": {"barrier for holes": {"bar": "missed, with an error in a change of 0.63 eV, where 0.5 was allowed and predicting no change gives 1.03", "least_change_taken_as_resolved": "0.65 eV"}}, "failed": {"barrier for electrons": "an error in a change of 1.63 eV, against a bar of 0.50 and 1.60 for predicting no change"}}, "known_limit": "Against 12 measured cases on GaN and SiC, ten of this method's conduction edges were within about 0.8 eV, as often high as low. MgO's was about 3 eV too low, and that of an oxide of Al and Ti 1.5 eV too high. So a change in the barrier for electrons between insulators was no better than predicting none.", "caveats": ["By our own rule, a cell is partly crystallised if its cations' strongest Bragg peak is over half a perfect crystal's. Glassy ones have 0.15 to 0.4 of it, and some lie between.", "The hybrid's gaps of these glasses can miss those of real films by about 2 eV either way. Silica's is 9.9 eV against a measured 8.9 (Afanas'ev and Stesmans, 2000), and MgO's barriers on GaN are 2.3 eV for holes and 0.1 for electrons, against a measured 1.2 and 2.8 (Supardan and colleagues, 2019)."], "quench_ps": 14.4, "partly_crystallised": false, "strongest_bragg_peak_of_the_cations": 0.155, "barriers_ev": {"electrons": 0.764, "holes": 2.226}, "r2scan_gap_at_one_k_point_ev": 1.659, "largest_force_left_ev_angstrom": 0.111, "structure_from_learned_potential": {"lattice_angstrom": [[9.228, 5.328, 0.0], [-9.228, 5.328, 0.0], [0.0, 0.0, 44.1]], "sites_fractional": [["Si", 0.0095, 0.4991, 0.6217], ["Si", 0.1618, 0.8254, 0.6231], ["Si", 0.0116, 0.0027, 0.624], ["Si", 0.169, 0.331, 0.6211], ["Si", 0.3374, 0.6745, 0.6217], ["Si", 0.3369, 0.1738, 0.6198], ["Si", 0.5031, 0.5018, 0.6204], ["Si", 0.6652, 0.8342, 0.6199], ["Si", 0.5056, 0.0037, 0.6225], ["Si", 0.6628, 0.3295, 0.6221], ["Si", 0.8307, 0.6685, 0.6216], ["Si", 0.841, 0.1709, 0.622], ["C", 0.1693, 0.6673, 0.6066], ["C", 0.3336, 0.9998, 0.6098], ["C", 0.1688, 0.1675, 0.6059], ["C", 0.335, 0.503, 0.6086], ["C", 0.5017, 0.838, 0.6063], ["C", 0.5035, 0.3369, 0.6057], ["C", 0.6666, 0.6682, 0.6057], ["C", 0.839, 0.0011, 0.6094], ["C", 0.6713, 0.168, 0.6077], ["C", 0.8361, 0.4996, 0.6101], ["C", 0.0007, 0.833, 0.6081], ["C", 0.0041, 0.3334, 0.6062], ["Si", 0.167, 0.6668, 0.5643], ["Si", 0.333, 0.9994, 0.5653], ["Si", 0.1664, 0.1665, 0.564], ["Si", 0.3333, 0.5006, 0.5648], ["Si", 0.4999, 0.8342, 0.564], ["Si", 0.5007, 0.3341, 0.5637], ["Si", 0.6666, 0.6668, 0.5637], ["Si", 0.8349, 0.0004, 0.5652], ["Si", 0.6675, 0.1668, 0.5647], ["Si", 0.8338, 0.4998, 0.5654], ["Si", 0.0002, 0.8336, 0.5649], ["Si", 0.0006, 0.3333, 0.5641], ["C", 0.1667, 0.5, 0.5502], ["C", 0.3333, 0.8333, 0.5502], ["C", 0.1667, 1.0, 0.5502], ["C", 0.3333, 0.3333, 0.5502], ["C", 0.5, 0.6667, 0.5502], ["C", 0.5, 0.1667, 0.5502], ["C", 0.6667, 0.5, 0.5502], ["C", 0.8333, 0.8333, 0.5502], ["C", 0.6667, 1.0, 0.5502], ["C", 0.8333, 0.3333, 0.5502], ["C", 0.0, 0.6667, 0.5502], ["C", 0.0, 0.1667, 0.5502], ["Si", 0.1667, 0.5, 0.5072], ["Si", 0.3333, 0.8333, 0.5072], ["Si", 0.1667, 1.0, 0.5072], ["Si", 0.3333, 0.3333, 0.5072], ["Si", 0.5, 0.6667, 0.5072], ["Si", 0.5, 0.1667, 0.5072], ["Si", 0.6667, 0.5, 0.5072], ["Si", 0.8333, 0.8333, 0.5072], ["Si", 0.6667, 1.0, 0.5072], ["Si", 0.8333, 0.3333, 0.5072], ["Si", 0.0, 0.6667, 0.5072], ["Si", 0.0, 0.1667, 0.5072], ["C", 0.1667, 0.6667, 0.4929], ["C", 0.3333, 0.0, 0.4929], ["C", 0.1667, 0.1667, 0.4929], ["C", 0.3333, 0.5, 0.4929], ["C", 0.5, 0.8333, 0.4929], ["C", 0.5, 0.3333, 0.4929], ["C", 0.6667, 0.6667, 0.4929], ["C", 0.8333, 0.0, 0.4929], ["C", 0.6667, 0.1667, 0.4929], ["C", 0.8333, 0.5, 0.4929], ["C", 0.0, 0.8333, 0.4929], ["C", 0.0, 0.3333, 0.4929], ["Si", 0.1667, 0.6667, 0.4501], ["Si", 0.3333, 0.0, 0.4501], ["Si", 0.1667, 0.1667, 0.4501], ["Si", 0.3333, 0.5, 0.4501], ["Si", 0.5, 0.8333, 0.4501], ["Si", 0.5, 0.3333, 0.4501], ["Si", 0.6667, 0.6667, 0.4501], ["Si", 0.8333, 0.0, 0.4501], ["Si", 0.6667, 0.1667, 0.4501], ["Si", 0.8333, 0.5, 0.4501], ["Si", 0.0, 0.8333, 0.4501], ["Si", 0.0, 0.3333, 0.4501], ["C", 1.0, 0.5, 0.436], ["C", 0.1667, 0.8333, 0.436], ["C", 0.0, 0.0, 0.436], ["C", 0.1667, 0.3333, 0.436], ["C", 0.3333, 0.6667, 0.436], ["C", 0.3333, 0.1667, 0.436], ["C", 0.5, 0.5, 0.436], ["C", 0.6667, 0.8333, 0.436], ["C", 0.5, 1.0, 0.436], ["C", 0.6667, 0.3333, 0.436], ["C", 0.8333, 0.6667, 0.436], ["C", 0.8333, 0.1667, 0.436], ["Si", 1.0, 0.5, 0.393], ["Si", 0.1667, 0.8333, 0.393], ["Si", 0.0, 0.0, 0.393], ["Si", 0.1667, 0.3333, 0.393], ["Si", 0.3333, 0.6667, 0.393], ["Si", 0.3333, 0.1667, 0.393], ["Si", 0.5, 0.5, 0.393], ["Si", 0.6667, 0.8333, 0.393], ["Si", 0.5, 1.0, 0.393], ["Si", 0.6667, 0.3333, 0.393], ["Si", 0.8333, 0.6667, 0.393], ["Si", 0.8333, 0.1667, 0.393], ["C", 0.1667, 0.6667, 0.3787], ["C", 0.3333, 0.0, 0.3787], ["C", 0.1667, 0.1667, 0.3787], ["C", 0.3333, 0.5, 0.3787], ["C", 0.5, 0.8333, 0.3787], ["C", 0.5, 0.3333, 0.3787], ["C", 0.6667, 0.6667, 0.3787], ["C", 0.8333, 0.0, 0.3787], ["C", 0.6667, 0.1667, 0.3787], ["C", 0.8333, 0.5, 0.3787], ["C", 0.0, 0.8333, 0.3787], ["C", 0.0, 0.3333, 0.3787], ["H", 0.1667, 0.6667, 0.3545], ["H", 0.3333, 0.0, 0.3545], ["H", 0.1667, 0.1667, 0.3545], ["H", 0.3333, 0.5, 0.3545], ["H", 0.5, 0.8333, 0.3545], ["H", 0.5, 0.3333, 0.3545], ["H", 0.6667, 0.6667, 0.3545], ["H", 0.8333, 0.0, 0.3545], ["H", 0.6667, 0.1667, 0.3545], ["H", 0.8333, 0.5, 0.3545], ["H", 0.0, 0.8333, 0.3545], ["H", 0.0, 0.3333, 0.3545], ["Si", 0.0027, 0.4987, 0.9983], ["Si", 0.1664, 0.8353, 0.002], ["Si", 0.0013, 0.0005, 0.0016], ["Si", 0.1635, 0.3284, 0.0002], ["Si", 0.3333, 0.6689, 0.9998], ["Si", 0.3342, 0.1715, 0.0013], ["Si", 0.5005, 0.5059, 0.9996], ["Si", 0.6679, 0.8401, 0.9975], ["Si", 0.4978, 0.0035, 0.0003], ["Si", 0.6686, 0.3472, 0.9996], ["Si", 0.8386, 0.6713, 0.0026], ["Si", 0.8256, 0.1753, 0.9981], ["C", 0.1668, 0.6676, 0.0137], ["C", 0.3332, 0.0033, 0.0146], ["C", 0.167, 0.167, 0.0155], ["C", 0.3305, 0.5001, 0.0136], ["C", 0.5005, 0.8368, 0.0135], ["C", 0.4991, 0.3387, 0.0142], ["C", 0.6684, 0.6723, 0.0135], ["C", 0.8332, 0.0067, 0.0121], ["C", 0.6614, 0.1722, 0.0139], ["C", 0.8384, 0.5036, 0.0148], ["C", 0.0018, 0.8364, 0.0163], ["C", 0.9981, 0.3318, 0.0137], ["Si", 0.1663, 0.6661, 0.0569], ["Si", 0.3336, 0.0008, 0.0575], ["Si", 0.1667, 0.1669, 0.0577], ["Si", 0.3327, 0.4999, 0.0568], ["Si", 0.5004, 0.8339, 0.0567], ["Si", 0.5, 0.3344, 0.0571], ["Si", 0.6666, 0.6679, 0.0568], ["Si", 0.8329, 0.0015, 0.0562], ["Si", 0.6658, 0.1678, 0.0568], ["Si", 0.8345, 0.5001, 0.0572], ["Si", 0.0003, 0.8337, 0.0582], ["Si", 0.9993, 0.3326, 0.0567], ["C", 0.1667, 0.5, 0.0712], ["C", 0.3333, 0.8333, 0.0712], ["C", 0.1667, 1.0, 0.0712], ["C", 0.3333, 0.3333, 0.0712], ["C", 0.5, 0.6667, 0.0712], ["C", 0.5, 0.1667, 0.0712], ["C", 0.6667, 0.5, 0.0712], ["C", 0.8333, 0.8333, 0.0712], ["C", 0.6667, 1.0, 0.0712], ["C", 0.8333, 0.3333, 0.0712], ["C", 0.0, 0.6667, 0.0712], ["C", 0.0, 0.1667, 0.0712], ["Si", 0.1667, 0.5, 0.1142], ["Si", 0.3333, 0.8333, 0.1142], ["Si", 0.1667, 1.0, 0.1142], ["Si", 0.3333, 0.3333, 0.1142], ["Si", 0.5, 0.6667, 0.1142], ["Si", 0.5, 0.1667, 0.1142], ["Si", 0.6667, 0.5, 0.1142], ["Si", 0.8333, 0.8333, 0.1142], ["Si", 0.6667, 1.0, 0.1142], ["Si", 0.8333, 0.3333, 0.1142], ["Si", 0.0, 0.6667, 0.1142], ["Si", 0.0, 0.1667, 0.1142], ["C", 0.1667, 0.6667, 0.1285], ["C", 0.3333, 0.0, 0.1285], ["C", 0.1667, 0.1667, 0.1285], ["C", 0.3333, 0.5, 0.1285], ["C", 0.5, 0.8333, 0.1285], ["C", 0.5, 0.3333, 0.1285], ["C", 0.6667, 0.6667, 0.1285], ["C", 0.8333, 0.0, 0.1285], ["C", 0.6667, 0.1667, 0.1285], ["C", 0.8333, 0.5, 0.1285], ["C", 0.0, 0.8333, 0.1285], ["C", 0.0, 0.3333, 0.1285], ["Si", 0.1667, 0.6667, 0.1713], ["Si", 0.3333, 0.0, 0.1713], ["Si", 0.1667, 0.1667, 0.1713], ["Si", 0.3333, 0.5, 0.1713], ["Si", 0.5, 0.8333, 0.1713], ["Si", 0.5, 0.3333, 0.1713], ["Si", 0.6667, 0.6667, 0.1713], ["Si", 0.8333, 0.0, 0.1713], ["Si", 0.6667, 0.1667, 0.1713], ["Si", 0.8333, 0.5, 0.1713], ["Si", 0.0, 0.8333, 0.1713], ["Si", 0.0, 0.3333, 0.1713], ["C", 1.0, 0.5, 0.1854], ["C", 0.1667, 0.8333, 0.1854], ["C", 0.0, 0.0, 0.1854], ["C", 0.1667, 0.3333, 0.1854], ["C", 0.3333, 0.6667, 0.1854], ["C", 0.3333, 0.1667, 0.1854], ["C", 0.5, 0.5, 0.1854], ["C", 0.6667, 0.8333, 0.1854], ["C", 0.5, 1.0, 0.1854], ["C", 0.6667, 0.3333, 0.1854], ["C", 0.8333, 0.6667, 0.1854], ["C", 0.8333, 0.1667, 0.1854], ["Si", 1.0, 0.5, 0.2284], ["Si", 0.1667, 0.8333, 0.2284], ["Si", 0.0, 0.0, 0.2284], ["Si", 0.1667, 0.3333, 0.2284], ["Si", 0.3333, 0.6667, 0.2284], ["Si", 0.3333, 0.1667, 0.2284], ["Si", 0.5, 0.5, 0.2284], ["Si", 0.6667, 0.8333, 0.2284], ["Si", 0.5, 1.0, 0.2284], ["Si", 0.6667, 0.3333, 0.2284], ["Si", 0.8333, 0.6667, 0.2284], ["Si", 0.8333, 0.1667, 0.2284], ["C", 0.1667, 0.6667, 0.2427], ["C", 0.3333, 0.0, 0.2427], ["C", 0.1667, 0.1667, 0.2427], ["C", 0.3333, 0.5, 0.2427], ["C", 0.5, 0.8333, 0.2427], ["C", 0.5, 0.3333, 0.2427], ["C", 0.6667, 0.6667, 0.2427], ["C", 0.8333, 0.0, 0.2427], ["C", 0.6667, 0.1667, 0.2427], ["C", 0.8333, 0.5, 0.2427], ["C", 0.0, 0.8333, 0.2427], ["C", 0.0, 0.3333, 0.2427], ["H", 0.1667, 0.6667, 0.2669], ["H", 0.3333, 0.0, 0.2669], ["H", 0.1667, 0.1667, 0.2669], ["H", 0.3333, 0.5, 0.2669], ["H", 0.5, 0.8333, 0.2669], ["H", 0.5, 0.3333, 0.2669], ["H", 0.6667, 0.6667, 0.2669], ["H", 0.8333, 0.0, 0.2669], ["H", 0.6667, 0.1667, 0.2669], ["H", 0.8333, 0.5, 0.2669], ["H", 0.0, 0.8333, 0.2669], ["H", 0.0, 0.3333, 0.2669], ["O", 0.3417, 0.7053, 0.6588], ["Ti", 0.709, 0.3953, 0.8941], ["Be", 0.8636, 0.1283, 0.9067], ["Be", 0.1752, 0.651, 0.6738], ["Ti", 0.9326, 0.1523, 0.744], ["O", 0.6496, 0.0012, 0.759], ["O", 0.369, 0.8438, 0.7486], ["O", 0.8374, 0.0323, 0.7116], ["Be", 0.8865, 0.9301, 0.8636], ["O", 0.4609, 0.457, 0.7186], ["O", 0.703, 0.2358, 0.8638], ["O", 0.4924, 0.1952, 0.7063], ["Be", 0.8703, 0.1767, 0.8031], ["O", 0.5388, 0.7488, 0.9106], ["Be", 0.7456, 0.6444, 0.8504], ["O", 0.0241, 0.9912, 0.9648], ["O", 0.054, 0.0181, 0.6602], ["Ti", 0.2873, 0.3319, 0.7412], ["Ti", 0.9323, 0.6995, 0.7489], ["O", 0.009, 0.4786, 0.9623], ["O", 0.8705, 0.0423, 0.7867], ["O", 0.8005, 0.7693, 0.872], ["O", 0.4342, 0.3325, 0.8968], ["O", 0.4694, 0.0053, 0.87], ["Ti", 0.0514, 0.0354, 0.7943], ["Be", 0.7483, 0.5405, 0.9483], ["O", 0.4189, 0.5026, 0.8216], ["Be", 0.1821, 0.1722, 0.6725], ["O", 0.1593, 0.2938, 0.9632], ["O", 0.7236, 0.2096, 0.7039], ["O", 0.0015, 0.3114, 0.7084], ["Be", 0.5559, 0.6219, 0.8097], ["O", 0.9517, 0.2628, 0.8319], ["O", 0.6637, 0.8513, 0.9609], ["O", 0.6339, 0.8124, 0.6567], ["Ti", 0.5292, 0.0929, 0.83], ["O", 0.5241, 0.0046, 0.6601], ["O", 0.1682, 0.6294, 0.7091], ["Be", 0.5861, 0.16, 0.6802], ["Be", 0.3278, 0.0798, 0.7211], ["O", 0.3455, 0.086, 0.7581], ["Be", 0.118, 0.9481, 0.839], ["O", 0.3357, 0.2073, 0.656], ["O", 0.1713, 0.1211, 0.9152], ["Be", 0.914, 0.3506, 0.9396], ["O", 0.4075, 0.9278, 0.8092], ["Be", 0.5219, 0.9025, 0.7375], ["O", 0.6207, 0.297, 0.6579], ["Be", 0.0302, 0.3391, 0.6713], ["O", 0.5185, 0.5115, 0.658], ["Be", 0.6278, 0.577, 0.7264], ["Ti", 0.3964, 0.193, 0.9227], ["O", 0.7307, 0.5668, 0.915], ["Be", 0.8093, 0.6592, 0.6924], ["O", 0.1682, 0.2324, 0.8105], ["Be", 0.6997, 0.9229, 0.7817], ["O", 0.1345, 0.7807, 0.6594], ["O", 0.2644, 0.2075, 0.7063], ["Be", 0.7556, 0.72, 0.7841], ["Be", 0.499, 0.843, 0.6734], ["O", 0.8616, 0.6846, 0.9656], ["O", 0.7017, 0.135, 0.8104], ["Be", 0.6421, 0.1203, 0.9417], ["O", 0.2855, 0.458, 0.9147], ["Be", 0.0035, 0.8294, 0.9511], ["Be", 0.8732, 0.4078, 0.7787], ["Be", 0.7022, 0.8706, 0.7049], ["O", 0.9881, 0.2693, 0.9202], ["Be", 0.6844, 0.1502, 0.7736], ["O", 0.6934, 0.7155, 0.7033], ["O", 0.0492, 0.4939, 0.6581], ["Be", 0.3316, 0.3618, 0.8056], ["Be", 0.2295, 0.7785, 0.7277], ["O", 0.9252, 0.8363, 0.7754], ["Be", 0.3193, 0.9254, 0.9481], ["O", 0.637, 0.7677, 0.7912], ["O", 0.7224, 0.6146, 0.7557], ["O", 0.6729, 0.3889, 0.964], ["O", 0.4824, 0.2137, 0.8141], ["O", 0.1786, 0.9391, 0.8691], ["Ti", 0.2905, 0.9141, 0.778], ["Be", 0.1403, 0.3593, 0.9324], ["O", 0.9851, 0.9723, 0.8353], ["O", 0.484, 0.0053, 0.9619], ["Be", 0.6412, 0.8865, 0.9278], ["Ti", 0.7118, 0.345, 0.7274], ["O", 0.8523, 0.4044, 0.9128], ["Be", 0.1044, 0.8475, 0.6892], ["O", 0.8762, 0.2646, 0.77], ["O", 0.1754, 0.2814, 0.869], ["O", 0.3925, 0.3357, 0.7742], ["O", 0.3399, 0.6707, 0.9624], ["O", 0.6905, 0.0465, 0.914], ["O", 0.8338, 0.4205, 0.8116], ["Be", 0.8201, 0.2929, 0.8355], ["Be", 0.1506, 0.1389, 0.9509], ["Be", 0.0974, 0.2689, 0.8381], ["O", 0.8001, 0.6772, 0.6575], ["O", 0.9912, 0.8245, 0.9164], ["O", 0.1562, 0.3104, 0.6587], ["O", 0.8805, 0.489, 0.7486], ["Be", 0.6129, 0.1077, 0.8881], ["O", 0.3235, 0.1743, 0.9632], ["Be", 0.8401, 0.1708, 0.6936], ["O", 0.1179, 0.7549, 0.761], ["Be", 0.4611, 0.2288, 0.7779], ["Ti", 0.4344, 0.6107, 0.9362], ["O", 0.8713, 0.1987, 0.6586], ["Be", 0.8417, 0.7214, 0.902], ["Be", 0.7474, 0.4876, 0.8233], ["O", 0.0911, 0.1427, 0.7531], ["O", 0.6931, 0.4827, 0.7045], ["O", 0.7916, 0.1978, 0.962], ["O", 0.9183, 0.0488, 0.8869], ["Be", 0.3115, 0.3727, 0.8876], ["O", 0.5743, 0.198, 0.917], ["O", 0.2093, 0.4413, 0.7455], ["Be", 0.644, 0.6749, 0.6687], ["O", 0.2365, 0.9213, 0.7095], ["O", 0.6207, 0.254, 0.7627], ["O", 0.505, 0.5225, 0.9626], ["Be", 0.0815, 0.1589, 0.8907], ["O", 0.716, 0.6166, 0.8154], ["Be", 0.3196, 0.9546, 0.8811], ["Be", 0.132, 0.9502, 0.9032], ["O", 0.553, 0.8613, 0.7066], ["Ti", 0.471, 0.3405, 0.6871], ["O", 0.1689, 0.8453, 0.9645], ["O", 0.9586, 0.7478, 0.7083], ["O", 0.172, 0.9614, 0.8063], ["O", 0.3023, 0.9786, 0.9164], ["Be", 0.1234, 0.4766, 0.722], ["O", 0.7434, 0.5018, 0.8586]]}, "structure_after_r2scan": {"lattice_angstrom": [[9.228, 5.328, 0.0], [-9.228, 5.328, 0.0], [0.0, 0.0, 44.1]], "sites_fractional": [["Si", 0.0059, 0.4971, 0.6211], ["Si", 0.1604, 0.8233, 0.6231], ["Si", 0.0078, 0.0016, 0.6234], ["Si", 0.1662, 0.3298, 0.62], ["Si", 0.3354, 0.6711, 0.6215], ["Si", 0.3339, 0.1709, 0.6194], ["Si", 0.5009, 0.499, 0.6206], ["Si", 0.6635, 0.8313, 0.6199], ["Si", 0.503, 0.0002, 0.6224], ["Si", 0.6587, 0.3259, 0.6222], ["Si", 0.8295, 0.6666, 0.6217], ["Si", 0.8369, 0.1674, 0.6213], ["C", 0.1675, 0.6653, 0.6065], ["C", 0.3317, 0.9976, 0.6099], ["C", 0.1668, 0.1658, 0.6054], ["C", 0.3338, 0.5011, 0.6083], ["C", 0.5, 0.8351, 0.6063], ["C", 0.5011, 0.3346, 0.6057], ["C", 0.6652, 0.6657, 0.606], ["C", 0.8356, 0.9985, 0.6089], ["C", 0.6681, 0.1655, 0.6076], ["C", 0.8329, 0.4972, 0.6102], ["C", 0.9993, 0.8313, 0.6083], ["C", 0.0006, 0.3312, 0.6058], ["Si", 0.1668, 0.6665, 0.5642], ["Si", 0.3326, 0.9989, 0.5653], ["Si", 0.1661, 0.1662, 0.5637], ["Si", 0.3334, 0.5003, 0.5646], ["Si", 0.4997, 0.8339, 0.5641], ["Si", 0.5004, 0.334, 0.5638], ["Si", 0.6663, 0.6664, 0.5639], ["Si", 0.8342, 0.9998, 0.565], ["Si", 0.6669, 0.1663, 0.5646], ["Si", 0.8331, 0.4992, 0.5654], ["Si", 1.0, 0.8332, 0.565], ["Si", 1.0, 0.3329, 0.5638], ["C", 0.1667, 0.5, 0.5502], ["C", 0.3333, 0.8333, 0.5502], ["C", 0.1667, 1.0, 0.5502], ["C", 0.3333, 0.3333, 0.5502], ["C", 0.5, 0.6667, 0.5502], ["C", 0.5, 0.1667, 0.5502], ["C", 0.6667, 0.5, 0.5502], ["C", 0.8333, 0.8333, 0.5502], ["C", 0.6667, 1.0, 0.5502], ["C", 0.8333, 0.3333, 0.5502], ["C", 0.0, 0.6667, 0.5502], ["C", 0.0, 0.1667, 0.5502], ["Si", 0.1667, 0.5, 0.5072], ["Si", 0.3333, 0.8333, 0.5072], ["Si", 0.1667, 1.0, 0.5072], ["Si", 0.3333, 0.3333, 0.5072], ["Si", 0.5, 0.6667, 0.5072], ["Si", 0.5, 0.1667, 0.5072], ["Si", 0.6667, 0.5, 0.5072], ["Si", 0.8333, 0.8333, 0.5072], ["Si", 0.6667, 1.0, 0.5072], ["Si", 0.8333, 0.3333, 0.5072], ["Si", 0.0, 0.6667, 0.5072], ["Si", 0.0, 0.1667, 0.5072], ["C", 0.1667, 0.6667, 0.4929], ["C", 0.3333, 0.0, 0.4929], ["C", 0.1667, 0.1667, 0.4929], ["C", 0.3333, 0.5, 0.4929], ["C", 0.5, 0.8333, 0.4929], ["C", 0.5, 0.3333, 0.4929], ["C", 0.6667, 0.6667, 0.4929], ["C", 0.8333, 0.0, 0.4929], ["C", 0.6667, 0.1667, 0.4929], ["C", 0.8333, 0.5, 0.4929], ["C", 0.0, 0.8333, 0.4929], ["C", 0.0, 0.3333, 0.4929], ["Si", 0.1667, 0.6667, 0.4501], ["Si", 0.3333, 0.0, 0.4501], ["Si", 0.1667, 0.1667, 0.4501], ["Si", 0.3333, 0.5, 0.4501], ["Si", 0.5, 0.8333, 0.4501], ["Si", 0.5, 0.3333, 0.4501], ["Si", 0.6667, 0.6667, 0.4501], ["Si", 0.8333, 0.0, 0.4501], ["Si", 0.6667, 0.1667, 0.4501], ["Si", 0.8333, 0.5, 0.4501], ["Si", 0.0, 0.8333, 0.4501], ["Si", 0.0, 0.3333, 0.4501], ["C", 1.0, 0.5, 0.436], ["C", 0.1667, 0.8333, 0.436], ["C", 0.0, 0.0, 0.436], ["C", 0.1667, 0.3333, 0.436], ["C", 0.3333, 0.6667, 0.436], ["C", 0.3333, 0.1667, 0.436], ["C", 0.5, 0.5, 0.436], ["C", 0.6667, 0.8333, 0.436], ["C", 0.5, 1.0, 0.436], ["C", 0.6667, 0.3333, 0.436], ["C", 0.8333, 0.6667, 0.436], ["C", 0.8333, 0.1667, 0.436], ["Si", 1.0, 0.5, 0.393], ["Si", 0.1667, 0.8333, 0.393], ["Si", 0.0, 0.0, 0.393], ["Si", 0.1667, 0.3333, 0.393], ["Si", 0.3333, 0.6667, 0.393], ["Si", 0.3333, 0.1667, 0.393], ["Si", 0.5, 0.5, 0.393], ["Si", 0.6667, 0.8333, 0.393], ["Si", 0.5, 1.0, 0.393], ["Si", 0.6667, 0.3333, 0.393], ["Si", 0.8333, 0.6667, 0.393], ["Si", 0.8333, 0.1667, 0.393], ["C", 0.1667, 0.6667, 0.3787], ["C", 0.3333, 0.0, 0.3787], ["C", 0.1667, 0.1667, 0.3787], ["C", 0.3333, 0.5, 0.3787], ["C", 0.5, 0.8333, 0.3787], ["C", 0.5, 0.3333, 0.3787], ["C", 0.6667, 0.6667, 0.3787], ["C", 0.8333, 0.0, 0.3787], ["C", 0.6667, 0.1667, 0.3787], ["C", 0.8333, 0.5, 0.3787], ["C", 0.0, 0.8333, 0.3787], ["C", 0.0, 0.3333, 0.3787], ["H", 0.1667, 0.6667, 0.3545], ["H", 0.3333, 0.0, 0.3545], ["H", 0.1667, 0.1667, 0.3545], ["H", 0.3333, 0.5, 0.3545], ["H", 0.5, 0.8333, 0.3545], ["H", 0.5, 0.3333, 0.3545], ["H", 0.6667, 0.6667, 0.3545], ["H", 0.8333, 0.0, 0.3545], ["H", 0.6667, 0.1667, 0.3545], ["H", 0.8333, 0.5, 0.3545], ["H", 0.0, 0.8333, 0.3545], ["H", 0.0, 0.3333, 0.3545], ["Si", 0.0024, 0.4953, 0.9982], ["Si", 0.1658, 0.8326, 0.0018], ["Si", 0.0007, 0.9981, 0.0014], ["Si", 0.1639, 0.3262, 0.0003], ["Si", 0.3327, 0.6666, 0.9997], ["Si", 0.334, 0.169, 0.0015], ["Si", 0.5002, 0.5037, 0.9995], ["Si", 0.6676, 0.8378, 0.9978], ["Si", 0.4978, 0.0011, 0.0004], ["Si", 0.6681, 0.3441, 0.9995], ["Si", 0.8376, 0.6685, 0.0022], ["Si", 0.826, 0.1718, 0.9985], ["C", 0.1661, 0.6653, 0.0136], ["C", 0.3329, 0.001, 0.0146], ["C", 0.1667, 0.1646, 0.0155], ["C", 0.3306, 0.4985, 0.0135], ["C", 0.5001, 0.8346, 0.0135], ["C", 0.499, 0.3366, 0.0141], ["C", 0.6681, 0.67, 0.0134], ["C", 0.8334, 0.0044, 0.0123], ["C", 0.6617, 0.1701, 0.0138], ["C", 0.838, 0.5013, 0.0146], ["C", 0.0008, 0.8338, 0.016], ["C", 0.9983, 0.3294, 0.0138], ["Si", 0.1661, 0.6656, 0.0568], ["Si", 0.3335, 0.0003, 0.0574], ["Si", 0.1666, 0.1663, 0.0577], ["Si", 0.3326, 0.4995, 0.0567], ["Si", 0.5002, 0.8335, 0.0567], ["Si", 0.4998, 0.334, 0.057], ["Si", 0.6666, 0.6674, 0.0567], ["Si", 0.8332, 0.0011, 0.0563], ["Si", 0.6657, 0.1674, 0.0568], ["Si", 0.8345, 0.4997, 0.057], ["Si", 0.0001, 0.8332, 0.058], ["Si", 0.9993, 0.3321, 0.0567], ["C", 0.1667, 0.5, 0.0712], ["C", 0.3333, 0.8333, 0.0712], ["C", 0.1667, 1.0, 0.0712], ["C", 0.3333, 0.3333, 0.0712], ["C", 0.5, 0.6667, 0.0712], ["C", 0.5, 0.1667, 0.0712], ["C", 0.6667, 0.5, 0.0712], ["C", 0.8333, 0.8333, 0.0712], ["C", 0.6667, 1.0, 0.0712], ["C", 0.8333, 0.3333, 0.0712], ["C", 0.0, 0.6667, 0.0712], ["C", 0.0, 0.1667, 0.0712], ["Si", 0.1667, 0.5, 0.1142], ["Si", 0.3333, 0.8333, 0.1142], ["Si", 0.1667, 1.0, 0.1142], ["Si", 0.3333, 0.3333, 0.1142], ["Si", 0.5, 0.6667, 0.1142], ["Si", 0.5, 0.1667, 0.1142], ["Si", 0.6667, 0.5, 0.1142], ["Si", 0.8333, 0.8333, 0.1142], ["Si", 0.6667, 1.0, 0.1142], ["Si", 0.8333, 0.3333, 0.1142], ["Si", 0.0, 0.6667, 0.1142], ["Si", 0.0, 0.1667, 0.1142], ["C", 0.1667, 0.6667, 0.1285], ["C", 0.3333, 0.0, 0.1285], ["C", 0.1667, 0.1667, 0.1285], ["C", 0.3333, 0.5, 0.1285], ["C", 0.5, 0.8333, 0.1285], ["C", 0.5, 0.3333, 0.1285], ["C", 0.6667, 0.6667, 0.1285], ["C", 0.8333, 0.0, 0.1285], ["C", 0.6667, 0.1667, 0.1285], ["C", 0.8333, 0.5, 0.1285], ["C", 0.0, 0.8333, 0.1285], ["C", 0.0, 0.3333, 0.1285], ["Si", 0.1667, 0.6667, 0.1713], ["Si", 0.3333, 0.0, 0.1713], ["Si", 0.1667, 0.1667, 0.1713], ["Si", 0.3333, 0.5, 0.1713], ["Si", 0.5, 0.8333, 0.1713], ["Si", 0.5, 0.3333, 0.1713], ["Si", 0.6667, 0.6667, 0.1713], ["Si", 0.8333, 0.0, 0.1713], ["Si", 0.6667, 0.1667, 0.1713], ["Si", 0.8333, 0.5, 0.1713], ["Si", 0.0, 0.8333, 0.1713], ["Si", 0.0, 0.3333, 0.1713], ["C", 1.0, 0.5, 0.1854], ["C", 0.1667, 0.8333, 0.1854], ["C", 0.0, 0.0, 0.1854], ["C", 0.1667, 0.3333, 0.1854], ["C", 0.3333, 0.6667, 0.1854], ["C", 0.3333, 0.1667, 0.1854], ["C", 0.5, 0.5, 0.1854], ["C", 0.6667, 0.8333, 0.1854], ["C", 0.5, 1.0, 0.1854], ["C", 0.6667, 0.3333, 0.1854], ["C", 0.8333, 0.6667, 0.1854], ["C", 0.8333, 0.1667, 0.1854], ["Si", 1.0, 0.5, 0.2284], ["Si", 0.1667, 0.8333, 0.2284], ["Si", 0.0, 0.0, 0.2284], ["Si", 0.1667, 0.3333, 0.2284], ["Si", 0.3333, 0.6667, 0.2284], ["Si", 0.3333, 0.1667, 0.2284], ["Si", 0.5, 0.5, 0.2284], ["Si", 0.6667, 0.8333, 0.2284], ["Si", 0.5, 1.0, 0.2284], ["Si", 0.6667, 0.3333, 0.2284], ["Si", 0.8333, 0.6667, 0.2284], ["Si", 0.8333, 0.1667, 0.2284], ["C", 0.1667, 0.6667, 0.2427], ["C", 0.3333, 0.0, 0.2427], ["C", 0.1667, 0.1667, 0.2427], ["C", 0.3333, 0.5, 0.2427], ["C", 0.5, 0.8333, 0.2427], ["C", 0.5, 0.3333, 0.2427], ["C", 0.6667, 0.6667, 0.2427], ["C", 0.8333, 0.0, 0.2427], ["C", 0.6667, 0.1667, 0.2427], ["C", 0.8333, 0.5, 0.2427], ["C", 0.0, 0.8333, 0.2427], ["C", 0.0, 0.3333, 0.2427], ["H", 0.1667, 0.6667, 0.2669], ["H", 0.3333, 0.0, 0.2669], ["H", 0.1667, 0.1667, 0.2669], ["H", 0.3333, 0.5, 0.2669], ["H", 0.5, 0.8333, 0.2669], ["H", 0.5, 0.3333, 0.2669], ["H", 0.6667, 0.6667, 0.2669], ["H", 0.8333, 0.0, 0.2669], ["H", 0.6667, 0.1667, 0.2669], ["H", 0.8333, 0.5, 0.2669], ["H", 0.0, 0.8333, 0.2669], ["H", 0.0, 0.3333, 0.2669], ["O", 0.3402, 0.6985, 0.6587], ["Ti", 0.7232, 0.3848, 0.8934], ["Be", 0.8604, 0.1121, 0.9068], ["Be", 0.1758, 0.6384, 0.6735], ["Ti", 0.9689, 0.17, 0.7416], ["O", 0.6342, 0.9711, 0.7611], ["O", 0.3599, 0.799, 0.7513], ["O", 0.8397, 0.0335, 0.7133], ["Be", 0.8883, 0.9166, 0.8635], ["O", 0.4614, 0.4525, 0.7205], ["O", 0.7071, 0.2204, 0.8633], ["O", 0.4784, 0.1795, 0.7061], ["Be", 0.8701, 0.1529, 0.8022], ["O", 0.5393, 0.7394, 0.911], ["Be", 0.7555, 0.6321, 0.85], ["O", 0.0235, 0.9876, 0.9646], ["O", 0.046, 0.0219, 0.6594], ["Ti", 0.2897, 0.3156, 0.741], ["Ti", 0.9324, 0.678, 0.749], ["O", 0.0089, 0.4711, 0.9622], ["O", 0.8708, 0.0195, 0.7868], ["O", 0.8007, 0.755, 0.8718], ["O", 0.432, 0.325, 0.896], ["O", 0.471, 0.9912, 0.8711], ["Ti", 0.0472, 0.0129, 0.7937], ["Be", 0.7529, 0.5327, 0.948], ["O", 0.4225, 0.4764, 0.8191], ["Be", 0.1744, 0.1748, 0.6706], ["O", 0.1616, 0.2905, 0.9635], ["O", 0.715, 0.1996, 0.7031], ["O", 0.9928, 0.3039, 0.7056], ["Be", 0.5596, 0.6003, 0.8088], ["O", 0.9534, 0.2439, 0.8303], ["O", 0.6658, 0.8498, 0.9613], ["O", 0.6321, 0.8066, 0.6568], ["Ti", 0.5309, 0.0686, 0.8307], ["O", 0.5209, 0.9978, 0.6601], ["O", 0.1663, 0.6077, 0.7089], ["Be", 0.579, 0.1516, 0.6796], ["Be", 0.3529, 0.0416, 0.724], ["O", 0.3623, 0.0514, 0.7594], ["Be", 0.121, 0.9341, 0.8388], ["O", 0.33, 0.2042, 0.6556], ["O", 0.1724, 0.118, 0.9153], ["Be", 0.9161, 0.3374, 0.9407], ["O", 0.4067, 0.8969, 0.8118], ["Be", 0.5132, 0.8711, 0.7394], ["O", 0.6104, 0.2884, 0.6579], ["Be", 0.0212, 0.3329, 0.6691], ["O", 0.5164, 0.5064, 0.6585], ["Be", 0.6304, 0.5655, 0.7264], ["Ti", 0.4017, 0.1931, 0.923], ["O", 0.7414, 0.5543, 0.9142], ["Be", 0.8116, 0.6549, 0.6923], ["O", 0.1695, 0.2102, 0.81], ["Be", 0.7012, 0.9021, 0.7813], ["O", 0.136, 0.7768, 0.6595], ["O", 0.2565, 0.2249, 0.7036], ["Be", 0.7572, 0.6986, 0.7837], ["Be", 0.4995, 0.836, 0.6735], ["O", 0.8609, 0.6797, 0.965], ["O", 0.7025, 0.1152, 0.8101], ["Be", 0.6427, 0.1136, 0.942], ["O", 0.2831, 0.4499, 0.9141], ["Be", 0.0032, 0.8263, 0.9508], ["Be", 0.8685, 0.3818, 0.7773], ["Be", 0.7063, 0.8688, 0.707], ["O", 0.9915, 0.2505, 0.92], ["Be", 0.6833, 0.1255, 0.7729], ["O", 0.6974, 0.7112, 0.7044], ["O", 0.0438, 0.4895, 0.6575], ["Be", 0.3342, 0.3317, 0.8048], ["Be", 0.2262, 0.7472, 0.7298], ["O", 0.9246, 0.8138, 0.7749], ["Be", 0.3198, 0.9242, 0.9484], ["O", 0.638, 0.7445, 0.7899], ["O", 0.7226, 0.5894, 0.7557], ["O", 0.6723, 0.3818, 0.9635], ["O", 0.4791, 0.1848, 0.8146], ["O", 0.1837, 0.9341, 0.8693], ["Ti", 0.2891, 0.8801, 0.7808], ["Be", 0.142, 0.3503, 0.9325], ["O", 0.9859, 0.953, 0.8352], ["O", 0.485, 0.0037, 0.9619], ["Be", 0.6394, 0.8772, 0.9284], ["Ti", 0.7074, 0.3334, 0.7272], ["O", 0.8628, 0.3889, 0.9122], ["Be", 0.1115, 0.8271, 0.6911], ["O", 0.8741, 0.2391, 0.7689], ["O", 0.173, 0.271, 0.8684], ["O", 0.3899, 0.2991, 0.773], ["O", 0.3382, 0.6667, 0.9623], ["O", 0.6895, 0.0366, 0.9145], ["O", 0.8365, 0.4013, 0.8102], ["Be", 0.8211, 0.272, 0.8342], ["Be", 0.1525, 0.134, 0.951], ["Be", 0.0987, 0.2505, 0.837], ["O", 0.7987, 0.6732, 0.6578], ["O", 0.9939, 0.8212, 0.916], ["O", 0.1508, 0.3101, 0.6573], ["O", 0.8825, 0.4664, 0.747], ["Be", 0.614, 0.0976, 0.8884], ["O", 0.3232, 0.1691, 0.9633], ["Be", 0.8344, 0.1625, 0.6935], ["O", 0.1134, 0.7265, 0.7617], ["Be", 0.4649, 0.2001, 0.7783], ["Ti", 0.429, 0.6023, 0.9363], ["O", 0.8639, 0.1917, 0.658], ["Be", 0.8464, 0.7118, 0.9017], ["Be", 0.7618, 0.4768, 0.8231], ["O", 0.0991, 0.1172, 0.7527], ["O", 0.6884, 0.4715, 0.7038], ["O", 0.7943, 0.1924, 0.9619], ["O", 0.9159, 0.0362, 0.8862], ["Be", 0.3084, 0.3637, 0.887], ["O", 0.5797, 0.1944, 0.916], ["O", 0.1641, 0.3843, 0.746], ["Be", 0.645, 0.6721, 0.6693], ["O", 0.2441, 0.8937, 0.7115], ["O", 0.6264, 0.2373, 0.7628], ["O", 0.5028, 0.5174, 0.9623], ["Be", 0.0761, 0.1571, 0.892], ["O", 0.7222, 0.5996, 0.8153], ["Be", 0.3224, 0.9485, 0.8819], ["Be", 0.1349, 0.9495, 0.9031], ["O", 0.5524, 0.8521, 0.7071], ["Ti", 0.4641, 0.3337, 0.6865], ["O", 0.1686, 0.8425, 0.9643], ["O", 0.9615, 0.7328, 0.7086], ["O", 0.1707, 0.9372, 0.8057], ["O", 0.3063, 0.9784, 0.9167], ["Be", 0.1088, 0.4541, 0.7212], ["O", 0.7663, 0.496, 0.8581]]}, "definitions": "The barrier for holes is the channel's valence edge less the insulator's, and that for electrons is the insulator's conduction edge less the channel's. By our own rule, the glass's valence edge passes over one filled level for every 20 anions, which in oxides usually puts it 0.2 to 0.7 eV under the highest, and with nitrogen can put it further. Its conduction edge passes over up to as many empty levels that are spread over fewer than ten atoms.", "run_times": ["r²SCAN and HSE06 on the channel's crystal (8 atoms): 8 s on 16 vCPUs (Intel Xeon).", "melt, quench and vibrations of the glass with PET-MAD, 6 runs (132 atoms): 2,782 to 10,249 s each on 4 vCPUs (AMD EPYC).", "r²SCAN relaxation of the glass in the DFT code, 6 runs (132 atoms): 163 to 365 s each on 16 vCPUs (AMD EPYC, Intel Xeon).", "levels of the glass in the DFT code, once with HSE06 and twice with dielectric-dependent PBE0, 6 runs (132 atoms): 193 to 381 s each on 16 vCPUs (AMD EPYC).", "melt and quench of the insulator on the channel with PET-MAD, 10 runs (301 atoms): 972 to 2,276 s each on 16 vCPUs (AMD EPYC).", "r²SCAN relaxation of the stack in the DFT code, 10 runs (397 atoms): 148 to 316 s each on 16 vCPUs (AMD EPYC, Intel Xeon)."]}